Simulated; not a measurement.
{"series": "recombinative desorption, as the reaction changes (crystal: Si; face: (001)-2×1; cover of the other sites: none; site: the two atoms of one dimer; site's atoms: Si and Ge)", "what_changes": "the reaction", "about": "These values are gathered from the members' own records, and the series may have further members that aren't given here. A pair of members is compared in the methods that have both. The methods disagree on it if two put it in opposite orders, each by more than any stated margin, and it's otherwise too close to tell if one is within that margin. Signs are counted likewise. A percentage is null where the mean size is within the margin. Agreement between methods doesn't show that they're right.", "quantities": [{"quantity": "the barrier from the lowest earlier minimum on the surface to the saddle, in eV", "methods_and_checks": ["Plane-wave PAW DFT on slabs in the DFT code, with no zero-point terms. A learned potential proposed the structures, r²SCAN+rVV10 converged them, and any other method is a single point on those. This sort of step missed our check against measurements. Against 6 measured barriers to the desorption of H₂ from Si, Ge and diamond, and of HCl and HBr from Ge, with zero-point terms added and the lowest of our mechanisms for each, r²SCAN+rVV10 was off by 0.33 eV on average (15% of their mean size), and too high in 4. On the same structures the error was 0.34 eV (15%) in HSE06-D3(BJ), 0.43 eV (19%) in rev-vdW-DF2, 0.49 eV (21%) in RPBE. Of 8 differences over 0.3 eV between those cases, r²SCAN+rVV10 had the right sign in 8, and was off by 0.63 eV (39%) on average. Most of the references rest on desorption peaks with an assumed prefactor, and are uncertain by about 15%. The largest misses, on diamond, are each for one mechanism. RPBE has no dispersion term, so can put a state that dispersion binds, as it does a large adsorbed molecule, far too high. The methods' agreement is therefore also counted without it."], "members": [{"member": "Br* + H* → HBr(g), at the two atoms of one dimer (Si–Br and Ge–H)", "note": "The path rises with no saddle."}, {"member": "CH₃* + H* → CH₄(g), at the two atoms of one dimer (Si–CH₃ and Ge–H)", "note": "Its own record lists a doubt.", "r²SCAN+rVV10": 2.33, "HSE06-D3(BJ)": 2.34, "rev-vdW-DF2": 2.12, "RPBE": 2.14}, {"member": "Cl* + H* → HCl(g), at the two atoms of one dimer (Si–Cl and Ge–H)", "note": "The path rises with no saddle."}, {"member": "H* + Br* → HBr(g), at the two atoms of one dimer (Si–H and Ge–Br)", "note": "The path rises with no saddle."}, {"member": "H* + Cl* → HCl(g), at the two atoms of one dimer (Si–H and Ge–Cl)", "note": "The path rises with no saddle."}, {"member": "H* + H* → H₂(g), at the two atoms of one dimer (Si–H and Ge–H)", "note": "Its own record lists a doubt.", "r²SCAN+rVV10": 2.04, "HSE06-D3(BJ)": 2.03, "rev-vdW-DF2": 1.83, "RPBE": 1.83}, {"member": "I* + H* → HI(g), at the two atoms of one dimer (Si–I and Ge–H)", "note": "The path rises with no saddle."}], "agreement": {"margin": 0.03, "all methods but RPBE": {"on_each_member's_sign": {"agree": 2, "disagree": 0}, "on_each_pair's_order": {"agree": 1, "disagree": 0}}, "all methods": {"on_each_member's_sign": {"agree": 2, "disagree": 0}, "on_each_pair's_order": {"agree": 1, "disagree": 0}}, "HSE06-D3(BJ) against r²SCAN+rVV10": {"on_each_member's_sign": {"agree": 2, "disagree": 0}, "on_each_pair's_order": {"agree": 1, "disagree": 0}, "mean_difference": 0.0, "mean_absolute_difference_as_percent_of_the_mean_size": 0.5, "mean_absolute_difference_in_changes_between_members_as_percent_of_their_mean_size": 6.9}, "rev-vdW-DF2 against r²SCAN+rVV10": {"on_each_member's_sign": {"agree": 2, "disagree": 0}, "on_each_pair's_order": {"agree": 1, "disagree": 0}, "mean_difference": -0.21, "mean_absolute_difference_as_percent_of_the_mean_size": 9.6, "mean_absolute_difference_in_changes_between_members_as_percent_of_their_mean_size": 0.0}, "RPBE against r²SCAN+rVV10": {"on_each_member's_sign": {"agree": 2, "disagree": 0}, "on_each_pair's_order": {"agree": 1, "disagree": 0}, "mean_difference": -0.2, "mean_absolute_difference_as_percent_of_the_mean_size": 9.2, "mean_absolute_difference_in_changes_between_members_as_percent_of_their_mean_size": 6.9}}}, {"quantity": "the largest rise on the whole way from the reactants to the products, any desorption included, in eV", "methods_and_checks": ["Plane-wave PAW DFT on slabs in the DFT code, with no zero-point terms. A learned potential proposed the structures, r²SCAN+rVV10 converged them, and any other method is a single point on those. This sort of step missed our check against measurements. Against 6 measured barriers to the desorption of H₂ from Si, Ge and diamond, and of HCl and HBr from Ge, with zero-point terms added and the lowest of our mechanisms for each, r²SCAN+rVV10 was off by 0.33 eV on average (15% of their mean size), and too high in 4. On the same structures the error was 0.34 eV (15%) in HSE06-D3(BJ), 0.43 eV (19%) in rev-vdW-DF2, 0.49 eV (21%) in RPBE. Of 8 differences over 0.3 eV between those cases, r²SCAN+rVV10 had the right sign in 8, and was off by 0.63 eV (39%) on average. Most of the references rest on desorption peaks with an assumed prefactor, and are uncertain by about 15%. The largest misses, on diamond, are each for one mechanism. RPBE has no dispersion term, so can put a state that dispersion binds, as it does a large adsorbed molecule, far too high. The methods' agreement is therefore also counted without it."], "members": [{"member": "Br* + H* → HBr(g), at the two atoms of one dimer (Si–Br and Ge–H)", "note": "No saddle was found. Its own record lists a doubt.", "r²SCAN+rVV10": 2.55, "HSE06-D3(BJ)": 2.54, "rev-vdW-DF2": 2.23, "RPBE": 1.87}, {"member": "CH₃* + H* → CH₄(g), at the two atoms of one dimer (Si–CH₃ and Ge–H)", "note": "Its own record lists a doubt.", "r²SCAN+rVV10": 2.33, "HSE06-D3(BJ)": 2.34, "rev-vdW-DF2": 2.12, "RPBE": 2.14}, {"member": "Cl* + H* → HCl(g), at the two atoms of one dimer (Si–Cl and Ge–H)", "note": "No saddle was found. Its own record lists a doubt.", "r²SCAN+rVV10": 2.49, "HSE06-D3(BJ)": 2.42, "rev-vdW-DF2": 2.16, "RPBE": 1.82}, {"member": "H* + Br* → HBr(g), at the two atoms of one dimer (Si–H and Ge–Br)", "note": "No saddle was found. Its own record lists a doubt.", "r²SCAN+rVV10": 2.5, "HSE06-D3(BJ)": 2.49, "rev-vdW-DF2": 2.21, "RPBE": 1.84}, {"member": "H* + Cl* → HCl(g), at the two atoms of one dimer (Si–H and Ge–Cl)", "note": "No saddle was found.", "r²SCAN+rVV10": 2.31, "HSE06-D3(BJ)": 2.25, "rev-vdW-DF2": 2.02, "RPBE": 1.68}, {"member": "H* + H* → H₂(g), at the two atoms of one dimer (Si–H and Ge–H)", "note": "Its own record lists a doubt.", "r²SCAN+rVV10": 2.04, "HSE06-D3(BJ)": 2.03, "rev-vdW-DF2": 1.83, "RPBE": 1.83}, {"member": "I* + H* → HI(g), at the two atoms of one dimer (Si–I and Ge–H)", "note": "No saddle was found.", "r²SCAN+rVV10": 2.59, "HSE06-D3(BJ)": 2.64, "rev-vdW-DF2": 2.26, "RPBE": 1.86}], "agreement": {"margin": 0.03, "all methods but RPBE": {"on_each_member's_sign": {"agree": 7, "disagree": 0}, "on_each_pair's_order": {"agree": 17, "disagree": 0, "too_close_to_tell": 4}}, "all methods": {"on_each_member's_sign": {"agree": 7, "disagree": 0}, "on_each_pair's_order": {"agree": 8, "disagree": 5, "too_close_to_tell": 8}}, "HSE06-D3(BJ) against r²SCAN+rVV10": {"on_each_member's_sign": {"agree": 7, "disagree": 0}, "on_each_pair's_order": {"agree": 19, "disagree": 0, "too_close_to_tell": 2}, "mean_difference": -0.0143, "mean_absolute_difference_as_percent_of_the_mean_size": 1.3, "mean_absolute_difference_in_changes_between_members_as_percent_of_their_mean_size": 21.7}, "rev-vdW-DF2 against r²SCAN+rVV10": {"on_each_member's_sign": {"agree": 7, "disagree": 0}, "on_each_pair's_order": {"agree": 17, "disagree": 0, "too_close_to_tell": 4}, "mean_difference": -0.283, "mean_absolute_difference_as_percent_of_the_mean_size": 11.8, "mean_absolute_difference_in_changes_between_members_as_percent_of_their_mean_size": 27.4}, "RPBE against r²SCAN+rVV10": {"on_each_member's_sign": {"agree": 7, "disagree": 0}, "on_each_pair's_order": {"agree": 8, "disagree": 5, "too_close_to_tell": 8}, "mean_difference": -0.539, "mean_absolute_difference_as_percent_of_the_mean_size": 22.4, "mean_absolute_difference_in_changes_between_members_as_percent_of_their_mean_size": 113.0}}}, {"quantity": "the reaction energy, in eV", "methods_and_checks": ["Plane-wave PAW DFT on slabs in the DFT code, with no zero-point terms. A learned potential proposed the structures, r²SCAN+rVV10 converged them, and any other method is a single point on those. This sort of step missed our check against measurements. Against 6 measured barriers to the desorption of H₂ from Si, Ge and diamond, and of HCl and HBr from Ge, with zero-point terms added and the lowest of our mechanisms for each, r²SCAN+rVV10 was off by 0.33 eV on average (15% of their mean size), and too high in 4. On the same structures the error was 0.34 eV (15%) in HSE06-D3(BJ), 0.43 eV (19%) in rev-vdW-DF2, 0.49 eV (21%) in RPBE. Of 8 differences over 0.3 eV between those cases, r²SCAN+rVV10 had the right sign in 8, and was off by 0.63 eV (39%) on average. Most of the references rest on desorption peaks with an assumed prefactor, and are uncertain by about 15%. The largest misses, on diamond, are each for one mechanism. RPBE has no dispersion term, so can put a state that dispersion binds, as it does a large adsorbed molecule, far too high. The methods' agreement is therefore also counted without it."], "members": [{"member": "Br* + H* → HBr(g), at the two atoms of one dimer (Si–Br and Ge–H)", "note": "Its own record lists a doubt.", "r²SCAN+rVV10": 2.55, "HSE06-D3(BJ)": 2.54, "rev-vdW-DF2": 2.23, "RPBE": 1.87}, {"member": "CH₃* + H* → CH₄(g), at the two atoms of one dimer (Si–CH₃ and Ge–H)", "note": "Its own record lists a doubt.", "r²SCAN+rVV10": 1.46, "HSE06-D3(BJ)": 1.43, "rev-vdW-DF2": 1.16, "RPBE": 0.79}, {"member": "Cl* + H* → HCl(g), at the two atoms of one dimer (Si–Cl and Ge–H)", "note": "Its own record lists a doubt.", "r²SCAN+rVV10": 2.49, "HSE06-D3(BJ)": 2.42, "rev-vdW-DF2": 2.16, "RPBE": 1.82}, {"member": "H* + Br* → HBr(g), at the two atoms of one dimer (Si–H and Ge–Br)", "note": "Its own record lists a doubt.", "r²SCAN+rVV10": 2.5, "HSE06-D3(BJ)": 2.49, "rev-vdW-DF2": 2.21, "RPBE": 1.84}, {"member": "H* + Cl* → HCl(g), at the two atoms of one dimer (Si–H and Ge–Cl)", "r²SCAN+rVV10": 2.31, "HSE06-D3(BJ)": 2.25, "rev-vdW-DF2": 2.02, "RPBE": 1.68}, {"member": "H* + H* → H₂(g), at the two atoms of one dimer (Si–H and Ge–H)", "note": "Its own record lists a doubt.", "r²SCAN+rVV10": 1.66, "HSE06-D3(BJ)": 1.62, "rev-vdW-DF2": 1.33, "RPBE": 1.17}, {"member": "I* + H* → HI(g), at the two atoms of one dimer (Si–I and Ge–H)", "r²SCAN+rVV10": 2.59, "HSE06-D3(BJ)": 2.64, "rev-vdW-DF2": 2.26, "RPBE": 1.86}], "agreement": {"margin": 0.03, "all methods but RPBE": {"on_each_member's_sign": {"agree": 7, "disagree": 0}, "on_each_pair's_order": {"agree": 18, "disagree": 0, "too_close_to_tell": 3}}, "all methods": {"on_each_member's_sign": {"agree": 7, "disagree": 0}, "on_each_pair's_order": {"agree": 17, "disagree": 0, "too_close_to_tell": 4}}, "HSE06-D3(BJ) against r²SCAN+rVV10": {"on_each_member's_sign": {"agree": 7, "disagree": 0}, "on_each_pair's_order": {"agree": 20, "disagree": 0, "too_close_to_tell": 1}, "mean_difference": -0.0243, "mean_absolute_difference_as_percent_of_the_mean_size": 1.7, "mean_absolute_difference_in_changes_between_members_as_percent_of_their_mean_size": 9.1}, "rev-vdW-DF2 against r²SCAN+rVV10": {"on_each_member's_sign": {"agree": 7, "disagree": 0}, "on_each_pair's_order": {"agree": 18, "disagree": 0, "too_close_to_tell": 3}, "mean_difference": -0.313, "mean_absolute_difference_as_percent_of_the_mean_size": 14.1, "mean_absolute_difference_in_changes_between_members_as_percent_of_their_mean_size": 4.3}, "RPBE against r²SCAN+rVV10": {"on_each_member's_sign": {"agree": 7, "disagree": 0}, "on_each_pair's_order": {"agree": 17, "disagree": 0, "too_close_to_tell": 4}, "mean_difference": -0.647, "mean_absolute_difference_as_percent_of_the_mean_size": 29.1, "mean_absolute_difference_in_changes_between_members_as_percent_of_their_mean_size": 15.5}}}]}